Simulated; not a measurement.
{"formula": "RbFe2F6", "space_group": "Pnma", "property": "lattice thermal conductivity", "of": {"temperature_K": 600}, "method": {"name": "the phonons' Boltzmann equation with three-phonon, four-phonon and isotope scattering but none by spins, and wave-like tunnelling between branches, on forces from r²SCAN+U", "program": "The DFT code, phono3py 4.13 and FourPhonon 1.3, with our own scripts for the force constants", "known_error": "In our tests near 300 K, some in PBEsol, crystals that were too anharmonic for this method or had imaginary modes came out at 0.3 to 4 times the measured value."}, "notes": ["An element's sites are numbered in the order in which the structure lists them.", "Wavevectors q are in the reciprocal axes of the conventional cell.", "The remaining notes are on the crystal's structure and ground state.", "In our tests on five chlorides and bromides, the gap in r²SCAN with a U was up to 1.5 eV too narrow. We have tested no fluoride, whose gap may be several eV too narrow.", "r²SCAN+U can choose the wrong magnetic order, or give one to a crystal that really has none."], "caution": "Some of these results are doubtful; see the notes after them.", "values": {"conductivity_W_per_m_K": null}, "structure": {"cell": {"a": 6.973, "b": 7.469, "c": 10.166}, "sites": [["Rb", "4c", 0.0061, 0.25, 0.3786], ["Fe", "4a", 0, 0, 0], ["Fe", "4c", 0.2005, 0.25, 0.7299], ["F", "4c", 0.0682, 0.25, 0.0343], ["F", "4c", 0.4309, 0.25, 0.8404], ["F", "8d", 0.1212, 0.0094, 0.8302], ["F", "8d", 0.2429, 0.5644, 0.0776]], "relaxed_in": "r²SCAN+U (U = 2.5 eV on Fe)", "starting_structure": "a measured one from the Crystallography Open Database"}, "ground_state": {"method": "r²SCAN+U", "program": "dft", "energy_above_hull_meV_per_atom": 0, "magnetic_order": "antiferromagnetic"}, "notes_on_the_results": {"notes": ["Those differ slightly, which adds to the error of any difference between the runs, and can by itself fail a check.", "The conductivity isn't settled, since in displacements as large as thermal motion's at 600 K the cubic forces are 32.6% of the harmonic ones, and we trust force constants of the lattice at rest only up to 30%. The fitted force constants give no imaginary phonon.", "Its phonons' widths are on average 12.0% of their frequencies, where we trust this perturbation theory only up to 8%. The solution itself came to 0.96 W/(m K), as a mean over directions. That and the figures below may be far off, and count as no values. In our tests, crystals that were too anharmonic mostly came out at 0.4 to 0.9 times their measured conductivities, but CuI at 4 times. The force constants were fitted to the forces in 38 randomly displaced supercells, with Born charges found by perturbation theory with PBEsol+U, on the crystal as relaxed in that, with a U of 3.5 eV on Fe.", "By direction, the solution came to 0.83 W/(m K) along a, 1.13 along b and 0.93 along c.", "The forces are those of the antiferromagnetic state that was calculated, at 0 K. Its spins or orbitals then have less symmetry than the crystal, so the fit averages the force constants over their domains, and misses the harmonic forces by 0.6%. Heat that the spins carry is left out, and so is their scattering of phonons. That scattering would lower the lattice's part, above all where the spins are disordered. In our test at 300 K, MnF₂, MnO and MnTe, and NiO and Fe₂O₃ with a U, came out at 0.7 to 1.4 times their measured conductivities, but Cr₂O₃ at 3.4 times.", "The heat capacity is 2.71 MJ/(m³ K). In displacements as large as classical thermal motion's, the cubic forces are 33% of the harmonic ones. The strongest bonds set that figure, which says little of a loosely held atom. Over all the modes, most of which carry little heat, the phonons' widths are on average 12.0% of their frequencies. Four-phonon collisions make 22% of the scattering of those that carry the heat.", "Half of the heat is carried by phonons below 44 cm⁻¹, and nine tenths below 379, in a spectrum that reaches 562. Half is carried by free paths of over 2.8 nm, in modes that hold 0.63% of the heat capacity. Half is carried by phonons that are faster than 1.9 km/s, and half by those that live longer than 2.0 ps. These medians follow whichever modes still carry the heat, so more scattering can raise them.", "By frequency, in steps of 50 cm⁻¹ from zero, the shares of the heat are 56, 11, 5, 5, 5, 3, 4, 3, 2 and 3%, with 3% above 500. By branch, counted from the lowest at each wavevector, the first 6 carry 22, 21, 13, 1, 1 and 0%, and the other 102 together 43%.", "These are the 8 modes with the largest shares of the heat on this mesh of 125 wavevectors, each with its number of equivalent wavevectors, its frequency, speed and lifetime, and their joint share: branch 1 at q = (0, 0, 1/5), ×2, 16 cm⁻¹, 2.3 km/s, 20 ps, 4.9%; branch 3 at q = (0, 0, 1/5), ×2, 28 cm⁻¹, 4.0 km/s, 4.9 ps, 3.9%; branch 2 at q = (1/5, 0, 1/5), ×4, 29 cm⁻¹, 2.3 km/s, 4.7 ps, 3.1%; branch 1 at q = (1/5, 0, 0), ×2, 22 cm⁻¹, 2.2 km/s, 7.5 ps, 3.1%; branch 2 at q = (0, 0, 1/5), ×2, 18 cm⁻¹, 2.5 km/s, 9.2 ps, 2.9%; branch 3 at q = (1/5, 0, 0), ×2, 37 cm⁻¹, 3.5 km/s, 2.8 ps, 2.8%; branch 3 at q = (1/5, 0, 1/5), ×4, 44 cm⁻¹, 3.1 km/s, 2.3 ps, 2.8%; branch 2 at q = (0, 1/5, 0), ×2, 26 cm⁻¹, 2.7 km/s, 5.0 ps, 2.7%. The modes nearest Γ also stand for the longer waves that the mesh misses, so their shares, and those of the lowest frequencies, depend on the mesh. The four-phonon rates are sampled at random, so the lifetime and share of a mode that is scattered mostly that way can be far off.", "It would be 10% higher without four-phonon scattering, the same with one isotope of each element, and the same by relaxation times, which treat every collision as resisting the flow. Tunnelling between modes gives 66% of it, or 0.64 W/(m K), which is left out of the shares of the heat above. Our own correction for the longest sound waves, which phono3py's mesh samples poorly, gives 5% of the conductivity. In grains of 100 nm, whose walls scatter every phonon, it is 0.94 W/(m K), or 98% as much. That includes 0.64 W/(m K) of tunnelling, which was calculated again with the walls' scattering added to the modes' widths. Of the heat in those grains, tunnelling aside, half is carried below 45 cm⁻¹ and nine tenths below 384, and the lowest three branches carry 52%. With tunnelling, the conductivity within such a grain is 0.81 W/(m K) along a, 1.11 along b and 0.89 along c. Tunnelling isn't calculated again for the mean values without four-phonon scattering and with one isotope of each element, but is held at 0.64 W/(m K).", "By the fitted force constants, the lowest optical mode at Γ is 43 cm⁻¹, moving the atoms mostly along b, with 95% of its kinetic energy on Rb; and the lowest mode of the waves that double the cell, at q = (0, 0, 1/2), is 35 cm⁻¹, moving the atoms mostly along a, with 49% of its kinetic energy on Rb, 26% on F and 25% on Fe (14% on Fe1 and 10% on Fe2). Under 40 cm⁻¹ the fit can be off by tens of cm⁻¹, and can hide a weak instability. A mode can be low because its atoms are heavy, so these shares needn't show which atom is held most loosely.", "At 600 K its phonons are strongly damped. Heat then also shifts their frequencies, which is left out, and can change the value by a third or more.", "A separate calculation of its harmonic spectrum, by frozen waves, found no imaginary mode at its own wavevectors."]}, "run_times": {"this_property": ["Drawing of randomly displaced supercells: 3 s on 4 vCPUs (AMD EPYC).", "r²SCAN+U single point, with its SCF unconverged, 4 runs (spin-polarised): from 21 min (144 atoms, 4 k-points) to 3.6 h (180 atoms, 6 k-points) on 16 vCPUs (AMD EPYC), summing to 6.0 h.", "r²SCAN+U single point, 6 runs (spin-polarised): from 2.2 h (180 atoms, 9 k-points) to 3.4 h (180 atoms, 6 k-points) on 32 vCPUs, summing to 15 h.", "r²SCAN+U single point, 8 runs (spin-polarised): from 17 min (144 atoms, 4 k-points) to 3.0 h (180 atoms, 6 k-points) on 16 vCPUs, summing to 8.9 h.", "r²SCAN+U single point, 30 runs (spin-polarised): from 66 s (108 atoms, 4 k-points) to 15 min (180 atoms, 6 k-points) on 16 vCPUs, summing to 2.1 h.", "PBEsol+U single point, 4 runs (36 atoms, spin-polarised): from 22 s (24 k-points) to 67 s (96 k-points) on 16 vCPUs (AMD EPYC), summing to 2.9 min.", "PBEsol+U search for the lowest filling of the orbitals (36 atoms, 8 k-points, spin-polarised, light settings): 4.2 min on 4 vCPUs (Intel Xeon).", "PBEsol+U relaxation (36 atoms, 36 k-points, spin-polarised, 7 steps): 96 s on 16 vCPUs (AMD EPYC).", "PBEsol+U single point with band energies, 2 runs (36 atoms, 72 k-points, spin-polarised): 95 s (bands at 50 k-points) and 1.9 min (bands at 97 k-points) on 16 vCPUs (AMD EPYC).", "PBEsol+U DFPT permittivity and Born charges with their ground state (36 atoms, 54 k-points, 96-point k-mesh for the field's response in a reduced basis, spin-polarised): 14 min on 32 vCPUs (AMD EPYC).", "phono3py and FourPhonon, phonon Boltzmann transport with three-phonon scattering and randomly sampled four-phonon processes, after a fit of force constants to given forces (36 atoms, 125 three-phonon q-points): 6.9 min on 16 vCPUs (AMD EPYC).", "Together these used 771 vCPU-hours."]}}